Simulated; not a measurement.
{"fragment": "RhF2", "formula": "RhF2", "covered_by": "Al*, 16 in the cell, or 15.8 a nm²", "face": "RhAl(110)", "about": "Part of a network of reactions for the thermal atomic layer deposition of RhAl on itself. The slab was cut from the crystal at rev-vdW-DF2's lattice (a = 2.990 Å), and is 6.4 Å thick, with its lowest 50% of atoms held and Al and Rh outermost. In rev-vdW-DF2 it had the lowest surface energy of 8 endings of 5 low-index faces that aren't polar, each in its smallest cell, at chemical potentials midway between those of the film's equilibria with its two neighbouring solids. In rev-vdW-DF2's tests of this slab with Cl, CO and an adatom, a finer k-mesh than the energies' moved an energy of adsorption by up to 0.04 eV (2.3%), a wider cell (where the site was the same) by 0.009 eV (0.5%), and more held layers by 0.06 eV (3.7%), where the percentages are of those energies' mean size.", "method": "Plane-wave PAW DFT in our DFT code. rev-vdW-DF2 made the structures and vibrations, from starts that learned potentials proposed, and r²SCAN+rVV10, optB88-vdW and RPBE are single points on those structures. optB88-vdW is close kin to rev-vdW-DF2, so their agreement shows little. RPBE has no dispersion, so it binds large fragments too weakly, to the slab and to each other. A star marks what is adsorbed. Energies are electronic, with no zero-point energy unless they say so. PET-MAD ran with D3 dispersion. The slab is Al32Rh32, with its lowest 32 atoms held, in a cell of 1.01 nm² by 25 Å, with a dipole correction. Its k-mesh is 2×2 shifted for structures and 3×3 for energies, which are extrapolated from a Gaussian smearing of 0.2 eV. Each energy had a search for lower electronic states. rev-vdW-DF2's also tested for a magnet, and the other methods have spin only where it found one. In a bond or a structure the slab's atoms are marked (s) and the layer's (l), and z is from the slab's highest atom under the layer alone. Atoms count as bonded within 1.22 times the sum of their covalent radii plus 0.1 Å, and hollows of different stacking aren't told apart. The layer serves as the surface. Its atoms stay near their places in the lowest arrangement found in which all touch the slab, and none of the slab's moves by over about 1.8 Å. Each energy is taken against that layer alone. Whatever the equation names is added to the whole layer. Whether such a layer would form, or last at a process's temperature, isn't tested here.", "the_layer_alone_in_rev-vdW-DF2": {"copies_by_their_bonds": {"Al to 1 Al and 1 Rh": 4, "Al to 1 Al and 2 Rh": 4, "Al to 2 Al and 1 Rh": 4, "Al to 2 Al": 2, "Al to 2 Al and 2 Rh": 2}, "contacts_of_bonding_length_between_copies": {"Al–Al": 48}}, "known_errors": ["Against 9 binding energies of H, O and small molecules on Ru, Rh and Ir, derived from measurements, the mean absolute error was 0.33 eV (29% of the mean size) in rev-vdW-DF2, 0.49 (43%) in r²SCAN+rVV10, 0.33 (29%) in optB88-vdW and 0.29 (25%) in RPBE. In rev-vdW-DF2, all of them were too strong. RPBE's error is mostly that of NH₃ and two alkanes, which it binds too weakly or not at all. In rev-vdW-DF2, 7 differences between them of over 0.2 eV (0.61 on average) were 25% off, and 100% had the right sign. So rev-vdW-DF2 missed our pass mark (0.2 eV and 25%, with differences under 50% off and 85% right in sign). Trends between faces are barely tested. No measured case had a halogen, a precursor or a large ligand, or was on Mo or a compound.", "In all 26 whole reactions that were checked against tabulated enthalpies (of metal halides, carbonyls and RuO₄), all four methods put the way from the gaseous precursor to the film too far uphill, by a mean 1.6 to 1.9 eV a molecule (47% to 57% of the mean size). Their spread doesn't show this error, and how it's shared among the steps is unknown.", "That check is of clean faces. Among spectators only two values were checked, water's binding among O on Ru and CO's barrier to burning among O on Rh (with 0.44 of a layer, against the measured 0.5), and the mean absolute error was 0.18 eV (20% of the mean size) in rev-vdW-DF2, 0.33 (37%) in r²SCAN+rVV10, 0.18 (21%) in optB88-vdW and 0.27 (30%) in RPBE. These are too few for a pass.", "A lower arrangement may exist. A fragment that is no step's reactant has seldom had such a start.", "Of 161 random states and tops on covered faces, a search twice as long from another seed found one lower by over 0.1 eV for 29 (18%), by 1.12 eV at most, and only a higher one for 25. It found one for 1 of the 2 that had none.", "In 14 random cases with no spin in the narrower cells, VASP's r²SCAN+rVV10 gave the saddles' heights over their two ends within 0.008 eV of this program's on average (1.0% of their mean size), and 0.04 eV at worst."], "search": "The learned potential PET-MAD relaxed 112 starts. Another learned potential relaxed the lowest again, with more starts. DFT relaxed 2 of the proposed structures.", "outcome": "No minimum was found in which it and the layer both stay whole. In rev-vdW-DF2 the lowest of the starts that broke gave Rh* + 2 F*.", "run_times": ["a search for a fragment's layers with the learned potential PET-MAD (84 atoms): 952 s on 16 vCPUs (AMD EPYC).", "anneals by molecular dynamics, and relaxations with a learned potential, and not DFT (80 atoms): 127 s on one shared H100.", "relaxations with a learned potential, and not DFT, 2 runs (80 to 83 atoms): 1 to 28 s each on one shared H100.", "rev-vdW-DF2 relaxation of a slab in our DFT code, 4 runs (80 to 83 atoms): 39 to 119 s each on 16 vCPUs (AMD EPYC).", "rev-vdW-DF2 single point on a slab in our DFT code, with a search for lower electronic states, 3 runs (80 atoms): 18 to 218 s each on 16 vCPUs (AMD EPYC).", "a search for a fragment's poses with the learned potential PET-MAD (83 atoms): 762 s on 16 vCPUs (Intel Xeon).", "r²SCAN+rVV10 single point on a slab in our DFT code, with a search for lower electronic states (80 atoms): 91 s on 16 vCPUs (AMD EPYC).", "optB88-vdW single point on a slab in our DFT code, with a search for lower electronic states (80 atoms): 45 s on 16 vCPUs (Intel Xeon).", "RPBE single point on a slab in our DFT code, with a search for lower electronic states (80 atoms): 141 s on 16 vCPUs (Intel Xeon)."]}